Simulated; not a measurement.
{"formula": "Li3NbO4", "space_group": "P2/c", "property": "point defect", "of": {"defect": "W on Nb's site"}, "method": {"name": "r²SCAN supercell at one k-point, searched from several starting structures in PBEsol, relaxed in VASP, given its energies by single points in our DFT code, corrected for its size, and set against HSE06's band edges", "program": "VASP 6.6.1 for the supercells' structures, with our DFT code for their energies, our DFT code for the band edges and the permittivity, and pydefect 0.10.1 for the correction", "known_error": "Twenty donors' levels were 0.15 eV from measured ones on average, but the seven deeper than 0.1 eV were 0.4 off and the worst 1.4; formation energies were 0.5 eV off for Schottky and Frenkel pairs, nearly all in halides, and a like calculation of neutral oxygen vacancies was 0.8 eV off. All those tests but the oxygen vacancies' had VASP's energies for the supercells, and not our DFT code's. The cells weren't relaxed again in our DFT code, which would usually change the energies only slightly."}, "notes": ["Charges from +1 to −3 were calculated, in a supercell of 96 atoms whose images lie 9.8 Å apart. There, at one mean-value k-point, away from Γ, VASP relaxed 20 defect structures with PBEsol, and then, with r²SCAN, the best at each charge that the defect held. A relaxation stops, often at its first step in the second functional, once it is predicted to gain under 4 meV more in the first or 8 meV in the second, and that gain is counted. One that runs out of steps may have up to 50 meV left. The size correction (after Kumagai and Oba) uses a static permittivity of 15 to 29 by axis.", "Where W has a partly filled d or f shell, its levels are less sure, since r²SCAN misplaces such a shell.", "Each charge's spin was chosen at a k-point that splits degenerate levels, and in PBEsol unless another came close there, so a higher one may be the true one. Only the nearest neighbours are listed, so longer bonds may be left out. In such a compound of Nb, HSE06's gap may be too wide as well as too narrow, and the levels' depths err with it. The edges' error also passes into the formation energies of charged states, and of those with a shallow or localised carrier.", "Spin–orbit coupling is left out, though it is strong in the 5d shell of W, so any level or spin that involves that shell is less sure.", "The remaining notes are on the crystal's structure and ground state.", "In a wide-gap oxide of Ti, V, Nb, Ta, Mo or W, the gap in r²SCAN is typically 0 to 15% below the measured edge of absorption, by our tests."], "caution": "Some of these results are doubtful; see the notes after them.", "values": {"host_band_gap_eV": 5.48, "stable_charges": [1], "further_charges_may_be_stable": true, "transition_levels": [], "formation_energy_with_fermi_level_at_valence_band_top_eV": {"+1": -3.63}, "formation_energy_with_fermi_level_in_mid_gap_eV": -0.89, "growth_for_these_energies": {"favours_the_defect": "most", "chemical_potentials_from_elements_at_0_K_eV": {"W": 0.0, "Nb": -2.19}, "in_equilibrium_with": ["elemental W", "solid Li₄WO₅ (structure by analogy)", "solid Li₂WO₄ from the Materials Project"]}}, "structure": {"cell": {"a": 5.11, "b": 6.009, "c": 5.109, "beta": 108.78}, "sites": [["Li", "2e", 0, 0.0884, 0.25], ["Li", "2e", 0, 0.6283, 0.25], ["Li", "2f", 0.5, 0.8713, 0.25], ["Nb", "2f", 0.5, 0.3416, 0.25], ["O", "4g", 0.257, 0.136, 0.0172], ["O", "4g", 0.2749, 0.3901, 0.4976]], "relaxed_in": "r²SCAN", "starting_structure": "a calculated one from the Open Quantum Materials Database"}, "ground_state": {"method": "r²SCAN", "program": "our DFT code", "energy_above_hull_meV_per_atom": 6, "magnetic_order": "none"}, "notes_on_the_results": {"notes": ["Aligned by the mean electrostatic potential, HSE06's valence-band top lies 0.76 eV below r²SCAN's, and its conduction-band bottom 0.40 eV above r²SCAN's, whose gap is 4.32 eV with the supercell's settings. Unless it is said below, a deep level stays put while those edges move, so its depth changes by that edge's shift.", "The formation energies and levels are from single points in our DFT code with r²SCAN, at the same k-point, on the structures that VASP relaxed: the perfect cell's and the defect's at charges of +1, 0, −1, −2 and −3. The elements' energies are our DFT code's too, as the chemical potentials are. The structures, the spins, the orbitals that decide which states count and the relaxation that follows a capture are VASP's. So are r²SCAN's own gap and band edges above.", "At a charge of +1, it has 6 O at 1.82 to 2.05 Å, where Nb had 6 O at 1.88 to 2.15 Å. At a charge of −1, it has 6 O at 1.85 to 2.09 Å, where Nb had 6 O at 1.88 to 2.15 Å. At a charge of −2, with one unpaired electron and 55% of the atoms' spin on one W, it has 6 O at 1.91 to 2.13 Å, where Nb had 6 O at 1.88 to 2.15 Å, and lies 0.3 Å off the site. At a charge of −3, it has 6 O at 2.00 to 2.14 Å, where Nb had 6 O at 1.88 to 2.15 Å, and lies 0.3 Å off the site.", "The following capture's numbers are only for information, and aren't settled, since the energy of one of its two charges isn't. At a charge of −1 the defect can capture a hole from the valence-band top, which frees 4.47 eV. The atoms then move, by 2.8 amu^½ Å in mass-weighted distance, and give 1.23 eV to phonons, so the emission peaks at 3.23 eV. Of that relaxation, 0.42 eV is the correction for the cell's size, mostly for the ions' polarisation beyond it. The motion and its forces are only those within the cell. By the forces that set off that motion, the phonons' mean energy is 63 meV, and so the Huang–Rhys factor is 20. That makes the band 0.66 eV wide at half its height in the cold, and 0.72 eV at 300 K. The two states' parabolas cross 2.1 eV up, which is the classical barrier to capture without light. Any error in HSE06's gap passes into these energies. This capture is at the level (0/−1), 4.47 eV above the valence-band top and 1.01 eV below the conduction-band bottom. That isn't among the levels above, since the state at a charge of 0 misses being stable by 0.01 eV where it comes nearest. In that state, with one unpaired electron and 63% of the atoms' spin on one W, it has 6 O at 1.83 to 2.11 Å, where Nb had 6 O at 1.88 to 2.15 Å.", "At a charge of −1, but for the move of the conduction-band bottom to HSE06's, electrons are bound hardly more deeply than in the perfect crystal, if at all, and may lie on the host. So that charge isn't counted. Whether a charge more negative than +1 is stable isn't known, since that turns on an energy that this method can't give.", "These numbers aren't settled, and are only for information. With the Fermi level at the valence-band top, the formation energy came out at 0.85 eV at a charge of 0, 5.32 eV at −1, 10.24 eV at −2 and 15.32 eV at −3. Counted from the valence-band top, the runs put the level (+1/−1) at 4.47 eV, the level (−1/−2) at 4.92 eV and the level (−2/−3) at 5.09 eV.", "O₂ is taken as no richer than at 1000 K and 1 bar, and all else is at 0 K. With the Fermi level less than 3.63 eV above the valence-band top its energy is below zero, so it would form until it had pushed the Fermi level back.", "The remaining notes are on the crystal's structure and ground state.", "The crystal lies 6 meV per atom above another structure of this formula, a measured one (COD 2009724) in space group I-43m."]}, "run_times": {"this_property": ["Our DFT code, r²SCAN single point (16 atoms, 60 k-points): 5 s on 4 vCPUs (Intel Xeon).", "Our DFT code, HSE06 single point with band energies (16 atoms, 45 k-points, bands at 6 k-points): 29 s on 16 vCPUs (AMD EPYC).", "Our DFT code, r²SCAN single point with band energies (16 atoms, 144 k-points, bands at 4 k-points): 9 s on 4 vCPUs (Intel Xeon).", "Our DFT code, r²SCAN DFPT Γ-point phonons, permittivity and Born charges with their ground state (16 atoms, 60 k-points, further k-points of its own for the field's response): 24 s on 16 vCPUs (AMD EPYC).", "pydefect, finite-size charge corrections, 22 runs: 2 to 5 s each on 4 vCPUs, summing to 67 s.", "Our DFT code, r²SCAN single point, 6 runs (96 atoms, 1 k-point): from 12 s (charged cell) to 2.0 min (spin-polarised) on 4 vCPUs (Intel Xeon), summing to 4.8 min.", "Its runs, timed or not, include those on the perfect crystal, and any on an element, but not those behind its hull of competing phases."]}}